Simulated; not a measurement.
{"material": "amorphous Si₁O₀.₄₄N₁.₀₄ on 3C-SiC", "family": "amorphous insulators on silicon, germanium and other cubic channels", "design": {"channel": "3C-SiC", "host": "Si", "guest": null, "share": 0.5, "nitrogen": 0.7}, "what": "one periodic stack of amorphous Si₁O₀.₄₄N₁.₀₄ and 3C-SiC(001), with two interfaces", "formula": "C60N56O24Si114", "method": "A stack is periodic, with two abrupt interfaces on 3C-SiC(001), and has no native oxide, interlayer, hydrogen or fixed charge. Both of the channel's faces end in Si. The insulator has just enough extra anions to take the electrons of the faces' cut bonds. The insulator was melted and quenched between the faces by the learned potential PET-MAD, with every mass set to 25 u, under restraints that keep the channel whole, its back bonds free of anions, the anions apart and the film unpolarised. Then r²SCAN relaxed it for up to about eight steps at one k-point, with the channel's inner planes held, and lined up the two sides by the potentials at their atoms. The insulator's edges are medians over 5 cells of the glass alone, which PET-MAD quenched and r²SCAN relaxed. They are from PBE0 with 1/ε∞ of exact exchange, in one snapshot of PET-MAD's zero-point and 300 K vibrations. The channel's edges are HSE06's at r²SCAN's lattice, with the valence edge raised as spin–orbit coupling raises r²SCAN's. The code is our DFT code, but for the channel's lattice and spin–orbit shift and the glass's ε∞, which are VASP's.", "check_against_measurements": {"summary": "This method failed its check, against internal photoemission from one group on 12 channels and photoemission from seven groups on silicon. Between channels, a change in the insulator's conduction edge over the channel's valence edge was 0.68 eV off (root mean square), where 0.5 was allowed and predicting no change gives 0.70. A change of insulator was 0.69 eV off for electrons, against 0.64, and 0.87 for holes, against 0.92. Without silica, both were about twice as far off as predicting no change. Against internal photoemission, the conduction edges of insulators other than silica lay 0.5 eV too low on silicon, on average, and 0.5 eV too high on germanium. Barriers for holes were 0.7 eV too high on average, and Al₂O₃'s and HfO₂'s on silicon 0.9 to 2.3 eV too high. Nine of the alloy channels weren't compared, SiGe among them. The channel's gap, which the barrier for electrons subtracts, is unchecked, as are the density, the permittivity and the bonds.", "properties": {}}, "caveats": ["The potential feels no long-range field, and it sets where the ions near the interface end up, and so the interface's dipole. Melting eight pairs again in r²SCAN moved their mean barriers by up to 0.7 eV, and the standard errors leave that out.", "A stack has a gap if r²SCAN gives it over 0.3 eV at its one k-point. The others are averaged in, and the mean is unsound if they are the majority.", "By our own rule, a cell is partly crystallised if its cations' strongest Bragg peak is over half a perfect crystal's. Glassy ones have 0.15 to 0.4 of it, and some lie between.", "The hybrid's gaps of these glasses can miss those of real films by about 2 eV either way. Silica's is 9.9 eV against a measured 8.9 (Afanas'ev and Stesmans, 2000)."], "this_stack": {"electron_barrier_ev": 3.707, "hole_barrier_ev": -0.14, "r2scan_gap_at_one_k_point_ev": 1.088}, "mean_of_all_stacks": {"electron_barrier_ev": 3.211, "hole_barrier_ev": 0.356, "percent_with_a_gap": 80.0}, "partly_crystallised": false, "strongest_bragg_peak_of_the_cations": 0.245, "mean_atom_of_the_channel_faces": {"bonds_to_insulator_anions": 2.0, "bonds_to_insulator_cations": 0.0, "bonds_along_the_face": 0.0, "share_with_under_four_bonds": 0.0}, "largest_force_left_ev_angstrom": 0.096, "quench_ps": 13.8, "structure_from_learned_potential": {"lattice_angstrom": [[8.708, 4.354, 0.0], [-4.354, 8.708, 0.0], [0.0, 0.0, 31.174]], "sites_fractional": [["Si", 0.9855, 0.9977, 0.4207], ["Si", 0.3238, 0.1057, 0.4175], ["Si", 0.2088, 0.4084, 0.4224], ["Si", 0.5049, 0.5046, 0.4201], ["Si", 0.3997, 0.8031, 0.4185], ["Si", 0.6926, 0.8966, 0.4182], ["Si", 0.5996, 0.1962, 0.4194], ["Si", 0.8919, 0.2974, 0.4221], ["Si", 0.8032, 0.6032, 0.4146], ["Si", 0.0997, 0.7023, 0.4178], ["C", 0.2488, 0.2546, 0.3866], ["C", 0.3493, 0.9507, 0.3835], ["C", 0.4481, 0.6508, 0.3847], ["C", 0.552, 0.3527, 0.3849], ["C", 0.6535, 0.0484, 0.3837], ["C", 0.7482, 0.7513, 0.3819], ["C", 0.8547, 0.4466, 0.3849], ["C", 0.9471, 0.1506, 0.3869], ["C", 0.0487, 0.8544, 0.3845], ["C", 0.1515, 0.5501, 0.3858], ["Si", 0.1, 0.2006, 0.3505], ["Si", 0.1995, 0.9016, 0.3491], ["Si", 0.3011, 0.5999, 0.3492], ["Si", 0.4021, 0.302, 0.3499], ["Si", 0.5019, 0.0006, 0.3489], ["Si", 0.5981, 0.6999, 0.3485], ["Si", 0.7001, 0.3994, 0.3494], ["Si", 0.7995, 0.0995, 0.3491], ["Si", 0.8991, 0.8017, 0.3485], ["Si", 0.002, 0.4987, 0.3493], ["C", 0.15, 0.05, 0.3143], ["C", 0.45, 0.15, 0.3143], ["C", 0.35, 0.45, 0.3143], ["C", 0.65, 0.55, 0.3143], ["C", 0.55, 0.85, 0.3143], ["C", 0.85, 0.95, 0.3143], ["C", 0.75, 0.25, 0.3143], ["C", 0.05, 0.35, 0.3143], ["C", 0.95, 0.65, 0.3143], ["C", 0.25, 0.75, 0.3143], ["Si", 0.0, 0.0, 0.2793], ["Si", 0.3, 0.1, 0.2793], ["Si", 0.2, 0.4, 0.2793], ["Si", 0.5, 0.5, 0.2793], ["Si", 0.4, 0.8, 0.2793], ["Si", 0.7, 0.9, 0.2793], ["Si", 0.6, 0.2, 0.2793], ["Si", 0.9, 0.3, 0.2793], ["Si", 0.8, 0.6, 0.2793], ["Si", 0.1, 0.7, 0.2793], ["C", 0.25, 0.25, 0.2444], ["C", 0.35, 0.95, 0.2444], ["C", 0.45, 0.65, 0.2444], ["C", 0.55, 0.35, 0.2444], ["C", 0.65, 0.05, 0.2444], ["C", 0.75, 0.75, 0.2444], ["C", 0.85, 0.45, 0.2444], ["C", 0.95, 0.15, 0.2444], ["C", 0.05, 0.85, 0.2444], ["C", 0.15, 0.55, 0.2444], ["Si", 0.1, 0.2, 0.2095], ["Si", 0.2, 0.9, 0.2095], ["Si", 0.3, 0.6, 0.2095], ["Si", 0.4, 0.3, 0.2095], ["Si", 0.5, 1.0, 0.2095], ["Si", 0.6, 0.7, 0.2095], ["Si", 0.7, 0.4, 0.2095], ["Si", 0.8, 0.1, 0.2095], ["Si", 0.9, 0.8, 0.2095], ["Si", 1.0, 0.5, 0.2095], ["C", 0.15, 0.05, 0.1746], ["C", 0.45, 0.15, 0.1746], ["C", 0.35, 0.45, 0.1746], ["C", 0.65, 0.55, 0.1746], ["C", 0.55, 0.85, 0.1746], ["C", 0.85, 0.95, 0.1746], ["C", 0.75, 0.25, 0.1746], ["C", 0.05, 0.35, 0.1746], ["C", 0.95, 0.65, 0.1746], ["C", 0.25, 0.75, 0.1746], ["Si", 0.0, 0.0, 0.1397], ["Si", 0.3, 0.1, 0.1397], ["Si", 0.2, 0.4, 0.1397], ["Si", 0.5, 0.5, 0.1397], ["Si", 0.4, 0.8, 0.1397], ["Si", 0.7, 0.9, 0.1397], ["Si", 0.6, 0.2, 0.1397], ["Si", 0.9, 0.3, 0.1397], ["Si", 0.8, 0.6, 0.1397], ["Si", 0.1, 0.7, 0.1397], ["C", 0.25, 0.25, 0.1048], ["C", 0.35, 0.95, 0.1048], ["C", 0.45, 0.65, 0.1048], ["C", 0.55, 0.35, 0.1048], ["C", 0.65, 0.05, 0.1048], ["C", 0.75, 0.75, 0.1048], ["C", 0.85, 0.45, 0.1048], ["C", 0.95, 0.15, 0.1048], ["C", 0.05, 0.85, 0.1048], ["C", 0.15, 0.55, 0.1048], ["Si", 0.0997, 0.2011, 0.0703], ["Si", 0.2012, 0.8981, 0.0707], ["Si", 0.3006, 0.5967, 0.0695], ["Si", 0.4002, 0.2986, 0.0694], ["Si", 0.4991, 0.0, 0.0689], ["Si", 0.5982, 0.7018, 0.0697], ["Si", 0.6978, 0.4012, 0.0697], ["Si", 0.7985, 0.1003, 0.0703], ["Si", 0.8987, 0.7998, 0.0705], ["Si", 0.9998, 0.4999, 0.0705], ["C", 0.1507, 0.0488, 0.0369], ["C", 0.4494, 0.1523, 0.0316], ["C", 0.3495, 0.4415, 0.0329], ["C", 0.6462, 0.5525, 0.0342], ["C", 0.547, 0.8505, 0.033], ["C", 0.8453, 0.9496, 0.0351], ["C", 0.7469, 0.2491, 0.0341], ["C", 0.0479, 0.3522, 0.0352], ["C", 0.9473, 0.6491, 0.0355], ["C", 0.2509, 0.7483, 0.036], ["Si", 0.9984, 0.0006, 0.0043], ["Si", 0.2948, 0.0977, 0.9994], ["Si", 0.1942, 0.3953, 0.9981], ["Si", 0.4938, 0.5075, 0.9994], ["Si", 0.3963, 0.7951, 0.9984], ["Si", 0.697, 0.9012, 0.999], ["Si", 0.6029, 0.1965, 0.9978], ["Si", 0.8987, 0.3008, 0.0014], ["Si", 0.799, 0.6032, 0.0009], ["Si", 0.1004, 0.6933, 0.0032], ["Si", 0.0853, 0.1718, 0.9366], ["Si", 0.4046, 0.1174, 0.7197], ["O", 0.4963, 0.8969, 0.6632], ["O", 0.2436, 0.7419, 0.5514], ["N", 0.7149, 0.9027, 0.8085], ["N", 0.9436, 0.1709, 0.6145], ["N", 0.9048, 0.7985, 0.7498], ["Si", 0.9934, 0.3974, 0.5129], ["N", 0.3322, 0.9449, 0.9709], ["N", 0.0462, 0.2321, 0.5326], ["Si", 0.2222, 0.1797, 0.8], ["Si", 0.6718, 0.0275, 0.9114], ["N", 0.6829, 0.1616, 0.5374], ["N", 0.0353, 0.2817, 0.896], ["O", 0.2244, 0.4631, 0.727], ["N", 0.0412, 0.2394, 0.6969], ["N", 0.2255, 0.7516, 0.7655], ["N", 0.4283, 0.6411, 0.9689], ["N", 0.8899, 0.1002, 0.76], ["Si", 0.1442, 0.2024, 0.488], ["N", 0.8225, 0.4212, 0.5125], ["Si", 0.7575, 0.5733, 0.6534], ["N", 0.2293, 0.7448, 0.9113], ["O", 0.0333, 0.8416, 0.5035], ["N", 0.4143, 0.664, 0.7021], ["N", 0.3274, 0.4717, 0.5532], ["Si", 0.8593, 0.0072, 0.8041], ["N", 0.8423, 0.0579, 0.9001], ["N", 0.2873, 0.2418, 0.8453], ["Si", 0.2533, 0.6286, 0.7228], ["Si", 0.892, 0.7816, 0.4812], ["N", 0.2944, 0.2081, 0.7499], ["N", 0.9476, 0.6559, 0.4455], ["O", 0.103, 0.9641, 0.7231], ["O", 0.2938, 0.9572, 0.515], ["N", 0.6315, 0.8592, 0.8956], ["Si", 0.7175, 0.4493, 0.7964], ["O", 0.5442, 0.2099, 0.7138], ["N", 0.6654, 0.7989, 0.7232], ["O", 0.0767, 0.5318, 0.5273], ["Si", 0.3511, 0.368, 0.5973], ["N", 0.2067, 0.2754, 0.6116], ["O", 0.844, 0.1704, 0.829], ["N", 0.9097, 0.4711, 0.6499], ["N", 0.1384, 0.0498, 0.4552], ["Si", 0.5969, 0.127, 0.5795], ["N", 0.9576, 0.1515, 0.9753], ["O", 0.5704, 0.3676, 0.9679], ["Si", 0.1887, 0.5877, 0.5646], ["N", 0.461, 0.1431, 0.4455], ["N", 0.4533, 0.2085, 0.5977], ["N", 0.7498, 0.7526, 0.9715], ["Si", 0.6741, 0.314, 0.7053], ["O", 0.6973, 0.5773, 0.9093], ["O", 0.4408, 0.8555, 0.8229], ["Si", 0.5704, 0.8491, 0.6194], ["N", 0.3554, 0.4653, 0.4522], ["Si", 0.8991, 0.2743, 0.7831], ["Si", 0.5784, 0.9197, 0.8444], ["Si", 0.712, 0.4285, 0.9327], ["N", 0.7684, 0.2336, 0.6665], ["N", 0.5807, 0.3698, 0.8184], ["Si", 0.5884, 0.2603, 0.8563], ["O", 0.3999, 0.4624, 0.6375], ["N", 0.6749, 0.9996, 0.6108], ["N", 0.6592, 0.5619, 0.445], ["Si", 0.6984, 0.29, 0.5042], ["O", 0.547, 0.8465, 0.4427], ["N", 0.8372, 0.4475, 0.9712], ["Si", 0.7433, 0.7668, 0.7722], ["Si", 0.9797, 0.0752, 0.7142], ["N", 0.8734, 0.9832, 0.6792], ["N", 0.2256, 0.2339, 0.9679], ["O", 0.7715, 0.7003, 0.5092], ["N", 0.1073, 0.6836, 0.6973], ["N", 0.2421, 0.77, 0.4481], ["Si", 0.2952, 0.8946, 0.5642], ["Si", 0.0894, 0.1714, 0.5845], ["N", 0.0778, 0.2822, 0.7834], ["Si", 0.3249, 0.8898, 0.7845], ["Si", 0.5002, 0.5683, 0.6625], ["Si", 0.8232, 0.827, 0.6984], ["O", 0.8664, 0.41, 0.8196], ["N", 0.7687, 0.3542, 0.7511], ["Si", 0.3891, 0.4055, 0.5044], ["O", 0.295, 0.2597, 0.5009], ["N", 0.8416, 0.9259, 0.4504], ["Si", 0.2089, 0.8878, 0.9352], ["N", 0.13, 0.5997, 0.6129], ["N", 0.5727, 0.0891, 0.8677], ["Si", 0.8732, 0.2233, 0.8798], ["N", 0.1521, 0.5515, 0.9735], ["O", 0.2277, 0.0096, 0.8037], ["N", 0.2956, 0.4573, 0.9046], ["N", 0.645, 0.0505, 0.9667], ["Si", 0.3091, 0.1331, 0.6229], ["N", 0.2084, 0.0228, 0.5921], ["N", 0.7447, 0.247, 0.4507], ["Si", 0.9312, 0.2989, 0.6556], ["Si", 0.0779, 0.8028, 0.7371], ["Si", 0.2079, 0.3474, 0.8771], ["Si", 0.7426, 0.7399, 0.916], ["Si", 0.7004, 0.5438, 0.498], ["N", 0.6078, 0.6736, 0.6297], ["Si", 0.0219, 0.6186, 0.6525], ["O", 0.7033, 0.6185, 0.7922], ["N", 0.1067, 0.0088, 0.9136], ["O", 0.0584, 0.8503, 0.9789], ["Si", 0.4967, 0.8249, 0.7097], ["Si", 0.2763, 0.5983, 0.9333], ["O", 0.4529, 0.8814, 0.5822], ["Si", 0.9619, 0.936, 0.8868], ["O", 0.9798, 0.941, 0.8346], ["N", 0.7193, 0.299, 0.8971], ["N", 0.5677, 0.4181, 0.5098], ["N", 0.4213, 0.9498, 0.7412], ["Si", 0.8058, 0.0822, 0.6394], ["N", 0.6384, 0.4776, 0.6825], ["O", 0.8985, 0.7844, 0.8995], ["N", 0.0578, 0.3394, 0.4571], ["Si", 0.1818, 0.8915, 0.4831], ["N", 0.8637, 0.7115, 0.6602], ["O", 0.3329, 0.1031, 0.6724], ["Si", 0.1587, 0.3101, 0.7346]]}, "structure_after_r2scan": {"lattice_angstrom": [[8.708, 4.354, 0.0], [-4.354, 8.708, 0.0], [0.0, 0.0, 31.174]], "sites_fractional": [["Si", 0.9873, 0.9966, 0.4202], ["Si", 0.3208, 0.1038, 0.4176], ["Si", 0.2108, 0.4075, 0.4223], ["Si", 0.5067, 0.5042, 0.42], ["Si", 0.4012, 0.8029, 0.418], ["Si", 0.6938, 0.8969, 0.4179], ["Si", 0.5995, 0.1955, 0.419], ["Si", 0.893, 0.2966, 0.422], ["Si", 0.8045, 0.6031, 0.4146], ["Si", 0.1015, 0.7021, 0.4178], ["C", 0.2492, 0.254, 0.3864], ["C", 0.3495, 0.9502, 0.3831], ["C", 0.4495, 0.6504, 0.3844], ["C", 0.5529, 0.3528, 0.3847], ["C", 0.6542, 0.0483, 0.3834], ["C", 0.7489, 0.7509, 0.3817], ["C", 0.8559, 0.4465, 0.3848], ["C", 0.9484, 0.1501, 0.3865], ["C", 0.0499, 0.8537, 0.3841], ["C", 0.1526, 0.5497, 0.3856], ["Si", 0.1006, 0.2008, 0.3506], ["Si", 0.2, 0.9014, 0.3491], ["Si", 0.3018, 0.5998, 0.3494], ["Si", 0.4024, 0.3018, 0.3502], ["Si", 0.502, 0.0006, 0.3491], ["Si", 0.5988, 0.7, 0.3486], ["Si", 0.7008, 0.3996, 0.3496], ["Si", 0.8002, 0.0996, 0.3492], ["Si", 0.8995, 0.8017, 0.3486], ["Si", 0.0027, 0.4987, 0.3495], ["C", 0.15, 0.05, 0.3143], ["C", 0.45, 0.15, 0.3143], ["C", 0.35, 0.45, 0.3143], ["C", 0.65, 0.55, 0.3143], ["C", 0.55, 0.85, 0.3143], ["C", 0.85, 0.95, 0.3143], ["C", 0.75, 0.25, 0.3143], ["C", 0.05, 0.35, 0.3143], ["C", 0.95, 0.65, 0.3143], ["C", 0.25, 0.75, 0.3143], ["Si", 0.0, 0.0, 0.2793], ["Si", 0.3, 0.1, 0.2793], ["Si", 0.2, 0.4, 0.2793], ["Si", 0.5, 0.5, 0.2793], ["Si", 0.4, 0.8, 0.2793], ["Si", 0.7, 0.9, 0.2793], ["Si", 0.6, 0.2, 0.2793], ["Si", 0.9, 0.3, 0.2793], ["Si", 0.8, 0.6, 0.2793], ["Si", 0.1, 0.7, 0.2793], ["C", 0.25, 0.25, 0.2444], ["C", 0.35, 0.95, 0.2444], ["C", 0.45, 0.65, 0.2444], ["C", 0.55, 0.35, 0.2444], ["C", 0.65, 0.05, 0.2444], ["C", 0.75, 0.75, 0.2444], ["C", 0.85, 0.45, 0.2444], ["C", 0.95, 0.15, 0.2444], ["C", 0.05, 0.85, 0.2444], ["C", 0.15, 0.55, 0.2444], ["Si", 0.1, 0.2, 0.2095], ["Si", 0.2, 0.9, 0.2095], ["Si", 0.3, 0.6, 0.2095], ["Si", 0.4, 0.3, 0.2095], ["Si", 0.5, 1.0, 0.2095], ["Si", 0.6, 0.7, 0.2095], ["Si", 0.7, 0.4, 0.2095], ["Si", 0.8, 0.1, 0.2095], ["Si", 0.9, 0.8, 0.2095], ["Si", 1.0, 0.5, 0.2095], ["C", 0.15, 0.05, 0.1746], ["C", 0.45, 0.15, 0.1746], ["C", 0.35, 0.45, 0.1746], ["C", 0.65, 0.55, 0.1746], ["C", 0.55, 0.85, 0.1746], ["C", 0.85, 0.95, 0.1746], ["C", 0.75, 0.25, 0.1746], ["C", 0.05, 0.35, 0.1746], ["C", 0.95, 0.65, 0.1746], ["C", 0.25, 0.75, 0.1746], ["Si", 0.0, 0.0, 0.1397], ["Si", 0.3, 0.1, 0.1397], ["Si", 0.2, 0.4, 0.1397], ["Si", 0.5, 0.5, 0.1397], ["Si", 0.4, 0.8, 0.1397], ["Si", 0.7, 0.9, 0.1397], ["Si", 0.6, 0.2, 0.1397], ["Si", 0.9, 0.3, 0.1397], ["Si", 0.8, 0.6, 0.1397], ["Si", 0.1, 0.7, 0.1397], ["C", 0.25, 0.25, 0.1048], ["C", 0.35, 0.95, 0.1048], ["C", 0.45, 0.65, 0.1048], ["C", 0.55, 0.35, 0.1048], ["C", 0.65, 0.05, 0.1048], ["C", 0.75, 0.75, 0.1048], ["C", 0.85, 0.45, 0.1048], ["C", 0.95, 0.15, 0.1048], ["C", 0.05, 0.85, 0.1048], ["C", 0.15, 0.55, 0.1048], ["Si", 0.0998, 0.2008, 0.07], ["Si", 0.2011, 0.8983, 0.0704], ["Si", 0.3005, 0.5969, 0.0691], ["Si", 0.4006, 0.2983, 0.0692], ["Si", 0.4995, 0.9997, 0.0687], ["Si", 0.5987, 0.7016, 0.0695], ["Si", 0.6982, 0.4009, 0.0695], ["Si", 0.7986, 0.1004, 0.0701], ["Si", 0.8988, 0.8, 0.0702], ["Si", 0.0, 0.4998, 0.0702], ["C", 0.1511, 0.0486, 0.0367], ["C", 0.4506, 0.152, 0.0318], ["C", 0.3506, 0.4411, 0.0329], ["C", 0.6469, 0.5522, 0.0343], ["C", 0.5479, 0.8502, 0.0332], ["C", 0.8455, 0.95, 0.0352], ["C", 0.747, 0.2489, 0.0342], ["C", 0.0484, 0.3521, 0.0352], ["C", 0.9477, 0.6491, 0.0357], ["C", 0.2507, 0.7488, 0.0359], ["Si", 0.9985, 0.0002, 0.0041], ["Si", 0.296, 0.0975, 0.9994], ["Si", 0.1949, 0.3955, 0.9979], ["Si", 0.4956, 0.5066, 0.9993], ["Si", 0.3971, 0.7947, 0.9985], ["Si", 0.6977, 0.901, 0.9988], ["Si", 0.604, 0.1963, 0.9976], ["Si", 0.8994, 0.3002, 0.0012], ["Si", 0.7999, 0.6029, 0.0008], ["Si", 0.1002, 0.6942, 0.0028], ["Si", 0.0873, 0.1714, 0.9365], ["Si", 0.417, 0.1176, 0.7201], ["O", 0.5049, 0.8934, 0.6624], ["O", 0.2474, 0.7426, 0.5489], ["N", 0.7245, 0.9014, 0.8081], ["N", 0.9536, 0.1695, 0.6147], ["N", 0.9158, 0.8, 0.7502], ["Si", 0.9989, 0.3946, 0.5133], ["N", 0.3353, 0.9454, 0.971], ["N", 0.0528, 0.2295, 0.5326], ["Si", 0.2337, 0.1795, 0.8004], ["Si", 0.6782, 0.0294, 0.9108], ["N", 0.6901, 0.1557, 0.536], ["N", 0.0424, 0.2821, 0.8955], ["O", 0.2364, 0.461, 0.7264], ["N", 0.0538, 0.2377, 0.6969], ["N", 0.2374, 0.7504, 0.7654], ["N", 0.4304, 0.6407, 0.9693], ["N", 0.904, 0.0991, 0.7598], ["Si", 0.1497, 0.2018, 0.488], ["N", 0.8277, 0.4189, 0.5114], ["Si", 0.7683, 0.5714, 0.6542], ["N", 0.2334, 0.7445, 0.912], ["O", 0.0361, 0.8445, 0.5021], ["N", 0.4252, 0.6627, 0.702], ["N", 0.3346, 0.4724, 0.5528], ["Si", 0.8701, 0.0034, 0.8031], ["N", 0.8486, 0.0603, 0.8996], ["N", 0.2979, 0.2413, 0.8462], ["Si", 0.2647, 0.6265, 0.7231], ["Si", 0.8942, 0.7821, 0.481], ["N", 0.3052, 0.2068, 0.7501], ["N", 0.949, 0.6569, 0.4451], ["O", 0.1159, 0.961, 0.7223], ["O", 0.2994, 0.9582, 0.5149], ["N", 0.6385, 0.8601, 0.8952], ["Si", 0.7285, 0.447, 0.7971], ["O", 0.5583, 0.2078, 0.7156], ["N", 0.6762, 0.7964, 0.7231], ["O", 0.0825, 0.5289, 0.5275], ["Si", 0.3607, 0.3687, 0.5971], ["N", 0.2174, 0.2741, 0.6105], ["O", 0.8535, 0.1666, 0.8283], ["N", 0.9209, 0.4699, 0.6498], ["N", 0.147, 0.0505, 0.4541], ["Si", 0.6074, 0.1247, 0.5793], ["N", 0.9586, 0.1514, 0.9751], ["O", 0.5718, 0.3668, 0.968], ["Si", 0.1958, 0.588, 0.5646], ["N", 0.46, 0.1435, 0.4442], ["N", 0.4635, 0.2086, 0.5963], ["N", 0.7508, 0.7523, 0.9715], ["Si", 0.6867, 0.3126, 0.7062], ["O", 0.7013, 0.578, 0.9094], ["O", 0.4516, 0.8541, 0.8222], ["Si", 0.5812, 0.8462, 0.6192], ["N", 0.3583, 0.4646, 0.4519], ["Si", 0.9107, 0.2711, 0.7835], ["Si", 0.5881, 0.9193, 0.8438], ["Si", 0.7165, 0.4285, 0.9321], ["N", 0.7794, 0.2321, 0.6669], ["N", 0.5877, 0.3717, 0.8179], ["Si", 0.5928, 0.2604, 0.8555], ["O", 0.411, 0.4616, 0.6372], ["N", 0.6859, 0.9977, 0.6105], ["N", 0.6607, 0.5617, 0.4449], ["Si", 0.7035, 0.287, 0.5039], ["O", 0.5482, 0.847, 0.4417], ["N", 0.8385, 0.4471, 0.9714], ["Si", 0.7539, 0.765, 0.7722], ["Si", 0.9932, 0.073, 0.714], ["N", 0.8857, 0.9813, 0.6791], ["N", 0.227, 0.2334, 0.9682], ["O", 0.7749, 0.6988, 0.5088], ["N", 0.1181, 0.6803, 0.6978], ["N", 0.2451, 0.7701, 0.4475], ["Si", 0.304, 0.893, 0.5641], ["Si", 0.099, 0.1696, 0.5851], ["N", 0.0895, 0.2826, 0.7838], ["Si", 0.3356, 0.8894, 0.7842], ["Si", 0.5117, 0.566, 0.6629], ["Si", 0.8345, 0.8265, 0.6987], ["O", 0.8739, 0.4038, 0.8221], ["N", 0.7826, 0.3541, 0.7517], ["Si", 0.3938, 0.4048, 0.5043], ["O", 0.3006, 0.2591, 0.5002], ["N", 0.8433, 0.9251, 0.4495], ["Si", 0.2167, 0.8898, 0.9342], ["N", 0.1401, 0.6048, 0.6129], ["N", 0.5797, 0.0888, 0.8667], ["Si", 0.8792, 0.227, 0.8781], ["N", 0.1532, 0.5522, 0.9737], ["O", 0.239, 0.0093, 0.8038], ["N", 0.2994, 0.4575, 0.9052], ["N", 0.6478, 0.0512, 0.9664], ["Si", 0.3212, 0.1328, 0.6226], ["N", 0.2191, 0.0209, 0.5924], ["N", 0.7454, 0.2458, 0.4498], ["Si", 0.9423, 0.2975, 0.6561], ["Si", 0.0897, 0.8007, 0.7372], ["Si", 0.2156, 0.3449, 0.8777], ["Si", 0.7475, 0.7405, 0.9161], ["Si", 0.7044, 0.5411, 0.4978], ["N", 0.6201, 0.6702, 0.6297], ["Si", 0.0322, 0.6181, 0.6529], ["O", 0.7185, 0.6166, 0.7928], ["N", 0.1107, 0.0082, 0.9138], ["O", 0.056, 0.85, 0.9797], ["Si", 0.5073, 0.8235, 0.7095], ["Si", 0.2796, 0.5976, 0.9338], ["O", 0.4631, 0.8769, 0.5811], ["Si", 0.9659, 0.9363, 0.8867], ["O", 0.9879, 0.9376, 0.8349], ["N", 0.7232, 0.2994, 0.8966], ["N", 0.5732, 0.4157, 0.5094], ["N", 0.4314, 0.9491, 0.7407], ["Si", 0.8169, 0.0808, 0.64], ["N", 0.6491, 0.4744, 0.6826], ["O", 0.9034, 0.7844, 0.9], ["N", 0.0613, 0.3379, 0.4568], ["Si", 0.1876, 0.8903, 0.4835], ["N", 0.8743, 0.7097, 0.6607], ["O", 0.3488, 0.1077, 0.6721], ["Si", 0.1697, 0.3091, 0.7348]]}, "definitions": "The barrier for holes is the channel's valence edge less the insulator's, and that for electrons is the insulator's conduction edge less the channel's. By our own rule, the glass's valence edge passes over one filled level for every 20 anions, which in oxides usually puts it 0.2 to 0.7 eV under the highest, and with nitrogen can put it further. Its conduction edge passes over up to as many empty levels that are spread over fewer than ten atoms.", "run_times": ["r²SCAN and HSE06 on the channel's crystal in our DFT code (8 atoms): 9 s on 16 vCPUs (AMD EPYC).", "melt, quench and vibrations of the glass with PET-MAD, 6 runs (129 atoms): 2,822 to 3,154 s each on 4 vCPUs (AMD EPYC).", "r²SCAN relaxation of the glass in our DFT code, 5 runs (129 atoms): 83 to 142 s each on 16 vCPUs (AMD EPYC, Intel Xeon).", "levels of the glass in our DFT code, once with HSE06 and twice with dielectric-dependent PBE0, 5 runs (129 atoms): 141 to 441 s each on 16 vCPUs (AMD EPYC, Intel Xeon).", "r²SCAN relaxation of the glass in our DFT code, with no result: 363 s on 16 vCPUs (Intel Xeon).", "melt and quench of the insulator on the channel with PET-MAD, 10 runs (254 atoms): 746 to 1,854 s each on 16 vCPUs (AMD EPYC, Intel Xeon).", "r²SCAN relaxation of the stack in our DFT code, 10 runs (254 atoms): 53 to 211 s each on 16 vCPUs (AMD EPYC, Intel Xeon)."]}